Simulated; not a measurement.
{"formula": "TaNb3W2Mo6", "space_group": "Immm", "property": "Bader charges", "method": {"name": "r²SCAN, with Bader's analysis of the density", "program": "our DFT code", "known_error": "In our tests on over 100 crystals, our DFT code's and VASP's mean charges of an element differed by 0.01 e in the median, and by about 0.3 e at most, in perchlorates, where our DFT code's match a calculation with all the electrons."}, "notes": ["Sites are numbered by element in the order of the structure's list, and are given only where an element's atoms differ by 0.05 e or more.", "A Bader charge is not an oxidation state: in a salt it's usually smaller, and in an alloy it also counts how the atoms share the space.", "Our own script averages the atoms' charges, and gives any maximum of the density on a bond between two like atoms of a non-metal or metalloid to those atoms.", "Electrons between the atoms, as in an electride, count as an atom's unless the density has a maximum there.", "The values leave out spin–orbit coupling."], "values": {"mean_charges_e": {"Ta": 0.37, "Nb": 0.6, "W": -0.47, "Mo": -0.2}, "charges_of_unlike_sites_e": {"Nb1": 0.68, "Nb2": 0.55}, "mean_basin_volumes_Å3": {"Ta": 16.0, "Nb": 14.5, "W": 18.2, "Mo": 16.7}}, "structure": {"cell": {"a": 4.552, "b": 8.986, "c": 9.601}, "sites": [["Ta", "2a", 0, 0, 0], ["Nb", "2d", 0.5, 0, 0.5], ["Nb", "4j", 0.5, 0, 0.1693], ["W", "4i", 0, 0, 0.3333], ["Mo", "4h", 0, 0.2472, 0.5], ["Mo", "8l", 0, 0.2493, 0.1676]], "relaxed_in": "r²SCAN", "starting_structure": "a calculated one from the Alexandria database"}, "ground_state": {"method": "r²SCAN", "program": "our DFT code", "energy_above_hull_meV_per_atom": 51, "magnetic_order": "none"}, "run_times": {"this_property": ["Our DFT code, r²SCAN single point with Bader charges (12 atoms, 540 k-points): 21 s on 16 vCPUs (AMD EPYC)."]}}